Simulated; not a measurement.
{"formula": "NiO", "space_group": "Fm-3m", "property": "relaxed structure and ground state", "method": {"name": "PBE", "program": "VASP 6.6.1", "in_general": "The crystal is relaxed with density functional theory in VASP, a plane-wave PAW code, using PBE, a GGA functional, with spin. DFT starts from a learned potential's guess (PET-MAD or PET-OMat) where that lies near the starting structure, and from the starting structure too where the guess goes far. A few collinear magnetic orders are tried wherever a moment survives, and the relaxation keeps the starting symmetry unless such an order lowers it. All this is at 0 K, for perfectly ordered crystals, without zero-point energy, spin–orbit coupling, a Hubbard U or long-range dispersion forces. VASP gives the energies, forces and stresses, and our own optimiser moves the atoms and the cell, with the stress corrected for the finite cutoff."}, "values": {"volume_Å3_per_atom": 9.22, "density_g_per_cm3": 6.73, "formation_energy_eV_per_atom": -0.63, "band_gap_eV": 0.95, "least_direct_gap_eV": 1.12, "magnetic_order": "antiferromagnetic", "net_spin_moment_μB_per_formula_unit": 0.0, "largest_atomic_spin_moment_μB": 1.37}, "structure": {"cell": {"a": 4.193}, "sites": [["Ni", "4a", 0, 0, 0], ["O", "4b", 0.5, 0.5, 0.5]], "relaxed_in": "PBE", "starting_structure": "a measured one from the Crystallography Open Database", "before_relaxation": {"space_group": "Fm-3m", "cell": {"a": 4.177}, "sites": [["Ni", "4a", 0, 0, 0], ["O", "4b", 0.5, 0.5, 0.5]]}}, "measured": ["Measured at an unlisted temperature: a = 4.177 Å (Malingowski et al., Inorganic Chemistry, 2012; COD 4329325). The relaxed volume is 1.1% larger."], "notes_on_the_results": {"notes": ["Relaxed NiO: space group Fm-3m, 2 atoms in the primitive cell, 9.22 Å³ per atom, 6.73 g/cm³", "Neighbours: Ni has 6 O at 2.10 Å [NiO₆ octahedron]. O has 6 Ni at 2.10 Å. The shortest Ni–Ni distance is 2.97 Å.", "Formation energy: −0.630 eV per atom, from ferromagnetic fcc Ni (space group Fm-3m) and O₂ molecules.", "Magnetism: antiferromagnetic, with no net moment. Spins are opposed in half of the Ni–Ni pairs at 2.97 Å and in all at 4.19 Å. The spins form alternating (111) layers, 2.4 Å apart. The pairs that O bridges at over 140° are Ni–O–Ni at 4.19 Å (180°), all opposed. The moments within atomic spheres, whose radii are about 0.4 of each atom's shortest bond and so grow with it, are Ni ±1.37 μB.", "This is the lowest state found from seven collinear starts. On the structure relaxed from parallel spins, rougher runs with fewer k-points give the states these energies in meV per Ni, by the share of Ni–Ni pairs that are opposed: this order (half at 2.98 Å and all at 4.22 Å), −260; 1/4 at 2.98 Å and half at 4.22 Å, −153; 1/3 at 2.98 Å and 1/3 at 4.22 Å, −85; 2/3 at 2.98 Å and 1/3 at 4.22 Å, −65; parallel, 0. With each relaxed and with the full k-points, this state lies 263 meV per Ni below parallel spins. The list leaves out further states, from +37 up. In the list, the states at −85, −65 and 0 are metals.", "This order strains the crystal by up to 0.3%, which is averaged out in the structure above.", "Band gap (PBE): 0.95 eV, indirect. The least direct gap is 1.12 eV. That is in the zone of the magnetic cell, which is twice as large as the crystal's primitive cell and folds its bands."]}, "run_times": {"this_calculation": ["VASP, PBE single point, 12 runs: from 5 s (2 atoms, 9×9×9 k-mesh, light settings) to 46 s (8 atoms, 216 k-points, spin-polarised, light settings) on 16 vCPUs, summing to 3.7 min.", "The learned potential PET-OMat, finite-difference Hessian to precondition DFT's relaxation, 4 runs: from 8 s (2 atoms) to 9 s (4 atoms) on 4 vCPUs (AMD EPYC), summing to 34 s.", "VASP, PBE relaxation, 4 runs (spin-polarised, 2 steps): from 24 s (4 atoms, 108 k-points) to 34 s (2 atoms, 18×18×18 k-mesh) on 16 vCPUs, summing to 2.0 min.", "VASP, PBE single point with band energies (4 atoms, 500 k-points, bands at 201 k-points, spin-polarised): 36 s on 16 vCPUs (AMD EPYC).", "Together these used 1.7 vCPU-hours."]}}